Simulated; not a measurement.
{"formula": "CaBi3", "space_group": "P-1", "property": "Bader charges", "method": {"name": "r²SCAN+rVV10, with Bader's analysis of the density", "program": "our DFT code", "known_error": "In our tests on over 100 crystals, our DFT code's and VASP's mean charges of an element differed by 0.01 e in the median, and by about 0.3 e at most, in perchlorates, where our DFT code's match a calculation with all the electrons."}, "notes": ["Sites are numbered by element in the order of the structure's list, and are given only where an element's atoms differ by 0.05 e or more.", "A Bader charge is not an oxidation state: in a salt it's usually smaller, and in an alloy it also counts how the atoms share the space.", "Our own script averages the atoms' charges, and gives any maximum of the density on a bond between two like atoms of a non-metal or metalloid to those atoms.", "Electrons between the atoms, as in an electride, count as an atom's unless the density has a maximum there.", "The values leave out spin–orbit coupling.", "The remaining notes are on the crystal's structure and ground state.", "The crystal's structure is within 0.1 Å of space group C2/m."], "caution": "The crystal's structure or ground state is in some doubt; see the notes after the results.", "values": {"mean_charges_e": {"Ca": 1.39, "Bi": -0.46}, "charges_of_unlike_sites_e": {"Bi1": -0.12, "Bi2": -0.63, "Bi3": -0.64}, "mean_basin_volumes_Å3": {"Ca": 16.3, "Bi": 37.7}}, "structure": {"cell": {"a": 6.393, "b": 6.621, "c": 6.624, "alpha": 80.46, "beta": 74.4, "gamma": 74.39}, "sites": [["Ca", "2i", 0.2131, 0.1612, 0.1594], ["Bi", "2i", 0.2501, 0.541, 0.5406], ["Bi", "2i", 0.269, 0.0692, 0.6564], ["Bi", "2i", 0.2698, 0.6579, 0.0689]], "relaxed_in": "r²SCAN+rVV10", "starting_structure": "a guess, made by putting other elements into another crystal's structure, and relaxing or resizing it with learned potentials"}, "ground_state": {"method": "r²SCAN+rVV10", "program": "our DFT code", "energy_above_hull_meV_per_atom": 66, "magnetic_order": "none"}, "notes_on_the_results": {"notes": ["The remaining notes are on the crystal's structure and ground state.", "Another structure of this formula, one from the Materials Project in space group Pm-3m, lies 10 meV per atom below the crystal."]}, "run_times": {"this_property": ["Our DFT code, r²SCAN+rVV10 single point with Bader charges (8 atoms, 384 k-points): 33 s on 16 vCPUs (Intel Xeon)."]}}